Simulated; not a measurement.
{"formula": "Rb2KCdBr5", "space_group": "I4/mcm", "property": "Bader charges", "method": {"name": "r²SCAN+rVV10, with Bader's analysis of the density", "program": "our DFT code", "known_error": "In our tests on over 100 crystals, our DFT code's and VASP's mean charges of an element differed by 0.01 e in the median, and by about 0.3 e at most, in perchlorates, where our DFT code's match a calculation with all the electrons."}, "notes": ["Sites are numbered by element in the order of the structure's list, and are given only where an element's atoms differ by 0.05 e or more.", "A Bader charge is not an oxidation state: in a salt it's usually smaller, and in an alloy it also counts how the atoms share the space.", "Our own script averages the atoms' charges, and gives any maximum of the density on a bond between two like atoms of a non-metal or metalloid to those atoms.", "The remaining notes are on the crystal's structure and ground state.", "The gap of a halide in r²SCAN+rVV10 is typically 25 to 35% too narrow, by our tests."], "values": {"mean_charges_e": {"Rb": 0.84, "K": 0.89, "Cd": 1.0, "Br": -0.71}, "charges_of_unlike_sites_e": {"Br1": -0.83, "Br2": -0.68}, "mean_basin_volumes_Å3": {"Rb": 27.1, "K": 25.0, "Cd": 20.3, "Br": 42.0}}, "structure": {"cell": {"a": 8.861, "c": 15.767}, "sites": [["Rb", "8h", 0.1498, 0.6498, 0], ["K", "4a", 0, 0, 0.25], ["Cd", "4b", 0, 0.5, 0.25], ["Br", "4c", 0, 0, 0], ["Br", "16l", 0.1621, 0.6621, 0.3513]], "relaxed_in": "r²SCAN+rVV10", "starting_structure": "a calculated one from the Alexandria database"}, "ground_state": {"method": "r²SCAN+rVV10", "program": "our DFT code", "energy_above_hull_meV_per_atom": 48, "magnetic_order": "none"}, "run_times": {"this_property": ["Our DFT code, r²SCAN+rVV10 single point with Bader charges (18 atoms, 75 k-points): 1.7 min on 4 vCPUs (Intel Xeon)."]}}